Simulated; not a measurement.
{"property": "capture of carriers at a defect's level", "host": "wurtzite AlN", "formula": "AlN", "space_group": "P6_3mc", "defect": "Ca on a site of Al next to Y on a site of Al", "symbol": "Ca_Al–Y_Al", "level": "(+1/0)", "series": ["Capture at the levels of Ca_Al–Y_Al in wurtzite AlN", "Capture at the (+1/0) level of Ca_Al in wurtzite AlN, alone and with a neighbouring defect", "Capture at the (+1/0) level of Y_Al in wurtzite AlN, alone and with a neighbouring defect"], "method": "Every value is calculated by DFT, and not measured, in our plane-wave PAW DFT code. Each is under its method's name: the screened hybrid HSE06; DD-r²SCAN, which is r²SCAN with a share of 1/ε∞ = 0.236 of unscreened exact exchange; the middle-range hybrid HISS; or plain r²SCAN, whose gap is too narrow. The cell has 160 sites, on r²SCAN's lattice, with one mean-value k-point and smooth cutoffs centred on 480 eV (HSE06 and HISS) and 510 eV (DD-r²SCAN and r²SCAN). Each charge's start came from a search of many sites, shapes and spins in r²SCAN and HSE06, on an earlier build. HSE06 relaxed those starts. To find two states that a downhill path joins, one charge's structure is then given the other charge and relaxed. Each method relaxed both states at those spins, and followed each along the line through the minima, with closed shells kept unpolarised. Lower electronic states were searched for at both minima's structures, and not at the other points. The points take a looser SCF tolerance than the default, which moved a test's energy by under 0.2 meV. Where the carrier leaves its orbital on the defect, the difference of the two curves is extended as a straight line. Levels have Kumagai and Oba's correction (Phys. Rev. B 89, 195205), and count from that method's own band edges. The ions beyond the cell are added, as a second vibration that a point charge displaces, to the relaxation energies, Huang–Rhys factors, light, barriers and cross-sections. Cross-sections follow Alkauskas, Yan and Van de Walle (Phys. Rev. B 90, 075202), on each method's anharmonic curves. All take HSE06's electron–phonon coupling with the bands within 26 meV of the edge, uncorrected for the cell's charge, and a point charge's Sommerfeld factor at HSE06's harmonic mean mass. That analysis is by our own code. There is no spin–orbit coupling, dispersion term, vibrational entropy or narrowing of the gap by vibrations.", "lab_check": {"result": "This kind missed most of the marks that were set before it was compared with measurements. Only its levels passed. The figures are HSE06's, mostly for Si, Ge and GaN, and no gate oxide or silicon nitride was checked.", "levels": "Passed in HSE06 and DD-r²SCAN, and missed in the other two. 55 of 57 were found, and missed by 0.13 eV on average (10% of the gap), and by up to 0.67. DD-r²SCAN's missed by 0.13, HISS's by 0.18 and r²SCAN's by 0.28. Differences within a host missed by 0.14 eV, which is 90% of their mean size, though those over 0.2 eV had the right sign in 93% of pairs. The only three in oxides (Ga₂O₃ and ZnO) were all about 0.4 eV too shallow (34 to 71% of their depth). HSE06's gaps of GaN and AlN are 8% too narrow, and the other hybrids' 5 to 16% too wide. Oxides' gaps may be further off.", "relaxation_energies": "Missed. 20 were too large by 0.17 eV on average (53% of the measured mean), as an offset and not a factor, and the other hybrids' were larger still. In GaN about 0.07 eV of that comes from how the measured ones are defined. Changes within a host were good to 28%, and those over 0.1 eV had the right sign in 96% of pairs. Ten phonon energies were 37% too low, largely as they leave out the ions beyond the cell.", "light": "Missed. All 16 energies were too low, by 0.45 eV on average (17%; DD-r²SCAN's missed by 12% and HISS's by 11%) and by up to 1.3 in ZnO, though changes over 0.2 eV within a host all had the right sign. Ten widths in GaN were within 11% on average, but their order was unreliable.", "cross_sections": "Missed badly. 30 of 44 got a value. The 16 that release under three times their relaxation energy were off by a median factor of 10, and by up to 10⁵. The other 14 were off by a median factor of about 6,000, and by up to 10¹⁰ or more, nearly all too low, as were all 7 at attractive centres.", "barriers": "Missed. The cross-sections' own had a value for only 11, which missed by 0.02 eV on average, or as much as their size. Of the 16 classical barriers on the curves, 8 were under 0.1 eV, and the rest were 0.12 to 2.3 eV. So a high barrier or a small cross-section here doesn't show that the real capture is slow."}, "known_error": "A random sample, of 69 levels of 25 defects, was repeated in HSE06 in a cell about twice as large, at one k-point. In gaps over 2 eV the levels moved by 0.3% of the gap on average, the relaxation energies by 1.5% of their mean and the barriers by 5% of theirs. In narrower gaps those were 1.3%, 7% and 27%, the last mostly in a few cases. Cross-sections typically moved under twofold, but at worst by over 10⁵ (in Ge). By the later, fuller set of those repeats, about one in nine distances between the minima, and one in seven Huang–Rhys factors, moved by 10% or more. Searching 26 crossings in all coordinates changed their barriers by about 20% of their mean, and lowered 5 by over 0.1 eV. In a small cell, VASP's HSE06 repeated 172 sums of the two relaxation energies to 0.3% of their mean in the wider gaps, and to 0.5% in the narrower. In one more it ended in another electronic state, and was 55% higher. A barrier that rests on an extended curve is rough. Searching 61 defects again, with three times the random moves, found a lower state at 7 of their 183 stable charges (4%).", "definitions": "Q is the mass-weighted distance along the straight line from the higher charge's minimum (x = 0) to the lower's (x = 1). A charge's relaxation energy is its energy at the other's structure above its own minimum. Its phonon energy is from the cell's curvature along Q about that minimum, and its Huang–Rhys factor counts the phonons in its relaxation. A barrier on the curves is the least classical energy at which the two states meet, with the carrier at its band's edge. Tunnelling or a crossing off the line can make a real activation energy far lower, and a repulsive centre's field adds to it. Marcus's is (released − λ)²/4λ, for the mean relaxation energy λ, where the two are within twofold. A capture is inverted if it releases more than the final charge's relaxation energy. Light's energies are vertical ones, between the level and that band's edge. They're given where they lie in the gap and both charges keep the carrier on the defect, and don't show that it glows. A width is at half height, for a Gaussian. It takes one vibration along the line for all those in the cell, and so is narrower than they would give wherever soft and stiff ones both take part. A cross-section is for direct capture by many phonons alone, into one final structure, and is the coefficient over √(3kT/m), with the density-of-states mass. It leaves out capture through excited or hydrogen-like states, other vibrations, Auger capture and light, so a real one can be far larger. The carrier is taken to be in its band, though many oxides trap holes by themselves. A host's atom between the sites, with an empty site beside it, has sometimes just swung aside by about 1 Å, with its bonds whole. A small v is a vacancy.", "notes_with_values_in_HSE06_unless_they_name_another_method": ["Some of these results are doubtful; see the notes after them."], "band_gap_eV": {"HSE06": 5.59, "DD-r²SCAN": 6.65, "HISS": 6.62, "r²SCAN": 4.91}, "level_above_valence_band_eV": {"HSE06": 0.54, "DD-r²SCAN": 1.08, "HISS": 0.99, "r²SCAN": 0.1}, "distance_between_the_minima_u½Å": {"HSE06": 1.42, "DD-r²SCAN": 1.44, "HISS": 1.46, "r²SCAN": 1.18}, "longest_move_of_an_atom_Å": {"HSE06": 0.13, "DD-r²SCAN": 0.14, "HISS": 0.14, "r²SCAN": 0.1}, "part_of_each_relaxation_energy_from_ions_beyond_the_cell_eV": 0.2, "states": [{"charge": 1, "net_spin_μB": 2, "structure_in_HSE06": "One Y lies on a 4-fold site of Al, with 5 N at 2.13 to 2.96 Å. One Ca lies 0.30 Å from a 4-fold site of Al, with 5 N at 2.19 to 2.69 Å. Those two atoms are 3.28 Å apart.", "relaxation_energy_eV": {"HSE06": 0.64, "DD-r²SCAN": 0.81, "HISS": 0.89, "r²SCAN": 0.36}, "phonon_energy_meV": {"HSE06": 47, "DD-r²SCAN": 50, "HISS": 51, "r²SCAN": 38}, "Huang_Rhys_factor": {"HSE06": 11.0, "DD-r²SCAN": 14.0, "HISS": 15.0, "r²SCAN": 6.1}}, {"charge": 0, "net_spin_μB": 1, "structure_in_HSE06": "One Y lies on a 4-fold site of Al, with 5 N at 2.12 to 2.97 Å. One Ca lies on a 4-fold site of Al, with 5 N at 2.16 to 2.76 Å. Those two atoms are 3.25 Å apart.", "relaxation_energy_eV": {"HSE06": 0.7, "DD-r²SCAN": 0.85, "HISS": 0.92, "r²SCAN": 0.44}, "phonon_energy_meV": {"HSE06": 51, "DD-r²SCAN": 53, "HISS": 55, "r²SCAN": 43}, "Huang_Rhys_factor": {"HSE06": 12.0, "DD-r²SCAN": 14.0, "HISS": 15.0, "r²SCAN": 7.3}}], "electron_capture": {"reaction": "Ca_Al–Y_Al(+1) + e⁻ → Ca_Al–Y_Al(0)", "centre": "attractive", "energy_released_eV": {"HSE06": 5.05, "DD-r²SCAN": 5.57, "HISS": 5.63, "r²SCAN": 4.8}, "barrier_rests_on_an_extended_curve_in": "HSE06, DD-r²SCAN, HISS and r²SCAN", "barrier_on_the_curves_eV": {"HSE06": "over 2.5", "DD-r²SCAN": "over 2.5", "HISS": "over 2.5", "r²SCAN": "over 2.5"}, "Marcus's_barrier_eV": {"HSE06": "over 2.5", "DD-r²SCAN": "over 2.5", "HISS": "over 2.5", "r²SCAN": "over 2.5"}, "emitted_light_eV": {"HSE06": 4.35, "DD-r²SCAN": 4.72, "HISS": 4.71, "r²SCAN": 4.37}, "its_width_at_0_K_eV": {"DD-r²SCAN": 0.54, "HISS": 0.57, "r²SCAN": 0.41}, "absorbed_light_that_frees_the_carrier_eV": {"DD-r²SCAN": 6.38, "HISS": 6.52}, "doubts_on_the_cross_section": "In HSE06 the capture releases over three times its relaxation energy, where one vibration gives far too little, and other routes usually take over. The coupling was taken at a minimum beyond the stretch over which the curves follow one orbital, so it may be another orbital's. An attractive centre often captures much faster through its hydrogen-like states.", "direct_multiphonon_cross_section_at_300_K_cm²": {"HSE06": "under 1e-24", "DD-r²SCAN": "under 1e-24", "HISS": "under 1e-24", "r²SCAN": "under 1e-24"}, "in_HSE06": {"coupling_eV_per_u½Å": 0.019, "coupling_taken_at": "Ca_Al–Y_Al(0)", "Sommerfeld_factor_at_300_K": 11.0}}, "hole_capture": {"reaction": "Ca_Al–Y_Al(0) + h⁺ → Ca_Al–Y_Al(+1)", "centre": "neutral", "energy_released_eV": {"HSE06": 0.54, "DD-r²SCAN": 1.08, "HISS": 0.99, "r²SCAN": 0.1}, "barrier_rests_on_an_extended_curve_in": "HSE06, DD-r²SCAN and HISS", "barrier_on_the_curves_eV": {"HSE06": 0.01, "DD-r²SCAN": 0.03, "HISS": 0.0, "r²SCAN": 0.06}, "Marcus's_barrier_eV": {"HSE06": 0.01, "DD-r²SCAN": 0.02, "HISS": 0.0, "r²SCAN": 0.06}, "emitted_light_eV": {"DD-r²SCAN": 0.27, "HISS": 0.1}, "absorbed_light_that_frees_the_carrier_eV": {"HSE06": 1.24, "DD-r²SCAN": 1.93, "HISS": 1.9, "r²SCAN": 0.54}, "doubts_on_the_cross_section": "The coupling was taken at a minimum beyond the stretch over which the curves follow one orbital, so it may be another orbital's.", "direct_multiphonon_cross_section_at_300_K_cm²": {"HSE06": 2.5e-16, "DD-r²SCAN": 2.1e-16, "HISS": 3e-16, "r²SCAN": 6.9e-17}, "its_range_among_the_hybrids_in_decades": 0.2, "in_HSE06": {"coupling_eV_per_u½Å": 0.0074, "coupling_taken_at": "Ca_Al–Y_Al(+1)", "Sommerfeld_factor_at_300_K": 1.0, "coefficient_at_300_K_cm³_per_s": 2.3e-09, "cross_section_cm²": {"150 K": 3.8e-16, "450 K": 1.9e-16}, "its_activation_energy_near_300_K_eV": -0.02}}, "agreement_between_methods": {"the_level_lies": {"in the gap's lower half": "HSE06, DD-r²SCAN, HISS and r²SCAN"}, "the_lower_barrier_on_the_curves_is": {"the hole's": "HSE06, DD-r²SCAN, HISS and r²SCAN"}, "the_electron's_capture_is": {"inverted": "HSE06, DD-r²SCAN, HISS and r²SCAN"}, "the_hole's_capture_is": {"not inverted": "HSE06 and r²SCAN", "inverted": "DD-r²SCAN and HISS"}, "range_of_λ_among_the_hybrids_as_percent_of_its_mean": 29}, "atoms_in_HSE06": {"orbital_that_takes_the_carrier": "By Löwdin's projections at x = 0.5 and one k-point, which can make like atoms differ, it has 60% on N7 (mostly p), 6% on N10 (mostly p) and 5% on N9 (mostly p), and 5% on the half of the atoms that is furthest from the defect.", "bonds_and_near_distances_that_change_most_Å_from_+1_to_0": ["Al1–N7 1.947 → 1.840", "Al3–N7 1.903 → 1.825", "N7–Al2 1.908 → 1.831", "N8–Ca1 2.687 → 2.756", "N7–Ca1 2.211 → 2.164", "Al1–N8 1.905 → 1.945"], "columns": "atom | place at x = 0, in Å from the defect's middle | move to x = 1, in Å | moments at x = 0 and 1, in μB | Bader charges likewise", "nearest_atoms": ["Y1 | 0.83 0.49 1.33 | 0.03 0.01 0.01 | 0.00 0.00 | 1.99 1.98", "Ca1 | -0.83 -0.49 -1.33 | -0.02 0.07 0.06 | 0.14 0.07 | 1.45 1.43", "N1 | -0.97 -0.56 0.87 | 0.02 0.03 0.07 | 0.01 0.00 | -2.23 -2.23", "N2 | 2.63 -0.56 0.74 | 0.01 -0.01 -0.01 | 0.00 0.00 | -2.35 -2.36", "N3 | 0.83 2.57 0.74 | 0.00 0.01 0.00 | 0.00 0.00 | -2.36 -2.36", "N4 | 1.04 0.61 -1.62 | 0.02 0.01 -0.01 | 0.02 0.01 | -2.37 -2.38", "N5 | 0.83 0.48 3.53 | 0.00 0.00 0.01 | 0.00 0.00 | -2.37 -2.37", "N6 | -2.64 0.69 -1.79 | -0.03 0.01 -0.01 | 0.64 0.64 | -1.80 -1.80", "N7 | -0.72 -2.65 -1.79 | 0.00 0.12 0.04 | 0.65 0.01 | -1.79 -2.38", "N8 | -0.72 -0.42 -4.01 | 0.00 0.01 -0.01 | 0.01 0.01 | -2.46 -2.47", "Al1 | -0.72 -2.30 -3.71 | 0.00 -0.01 0.13 | 0.02 0.00 | 2.48 2.48", "Al2 | -2.37 -3.22 -1.01 | 0.09 0.03 -0.05 | 0.02 0.00 | 2.48 2.48", "Al3 | 0.93 -3.20 -1.03 | -0.08 0.03 -0.04 | 0.02 0.00 | 2.48 2.48", "N9 | -2.29 -4.96 -1.66 | -0.01 -0.02 0.01 | 0.05 0.00 | -2.44 -2.48", "N10 | 0.85 -4.95 -1.66 | 0.02 -0.02 0.01 | 0.05 0.00 | -2.44 -2.48"]}, "curves_in_HSE06": {"columns": "x | Q in u½Å | the cell's energy in eV above its own minimum, of Ca_Al–Y_Al(+1) | of Ca_Al–Y_Al(0). Brackets mark a point that the curve leaves out, as one charge's electrons are changing their state there or before it, and a dash one that wasn't obtained.", "points": ["-2.28 | -3.23 | 2.578 | –", "-1.65 | -2.33 | 1.388 | –", "-1.07 | -1.51 | 0.593 | (1.338)", "-0.51 | -0.73 | 0.140 | (0.814)", "0.00 | 0.00 | 0.000 | (0.502)", "0.25 | 0.35 | 0.033 | 0.314", "0.50 | 0.71 | 0.131 | 0.147", "0.75 | 1.06 | 0.285 | 0.038", "1.00 | 1.42 | (0.444) | 0.000", "1.48 | 2.10 | (0.675) | 0.149", "1.97 | 2.78 | – | 0.609", "2.45 | 3.47 | – | 1.407", "2.96 | 4.19 | – | 2.606"]}, "host_crystal": {"primitive_cell_Å": ["3.1071 0.0000 0.0000", "-1.5536 2.6908 0.0000", "0.0000 0.0000 4.9789"], "supercell_matrix": [[-4, 0, 0], [1, -2, 2], [2, 5, 0]], "nearest_image_Å": 12.4, "means_over_directions_in_r²SCAN": {"optical_permittivity": 4.24, "static_permittivity": 8.23, "mean_longitudinal_optical_phonon_meV": 113}, "masses_of_one_band_and_valley_in_HSE06": {"electron": {"density_of_states": 0.3, "harmonic_mean": 0.3}, "hole": {"density_of_states": 1.6, "harmonic_mean": 0.64}}}, "notes_on_the_results": {"notes_with_values_in_HSE06_unless_they_name_another_method": ["In the search for starts this pair at 0 lay above its separated parts at every Fermi level, so there it isn't bound, and would last only while they can't move.", "In HSE06 the carrier changes its orbital on the defect between the minima. The curves keep to one orbital, so barriers beyond that change are less sure."]}, "run_times": ["HSE06 relaxation and search for lower electronic states in our DFT code, 3 runs (160 atoms): 18 to 30 s each on one H100.", "HSE06 in our DFT code: both charges' relaxations, the points of both curves, and the searches for lower electronic states (160 atoms): 151 s on one H100.", "HSE06 relaxation of the perfect supercell, and band edges in the primitive cell, in our DFT code (160 atoms): 16 s on one H200.", "HSE06 electron–phonon couplings with the band edges in our DFT code (160 atoms): 98 s on one H100.", "DD-r²SCAN in our DFT code: both charges' relaxations, the points of both curves, and the searches for lower electronic states (160 atoms): 207 s on one H100.", "DD-r²SCAN relaxation of the perfect supercell, and band edges in the primitive cell, in our DFT code (160 atoms): 17 s on one H200.", "HISS in our DFT code: both charges' relaxations, the points of both curves, and the searches for lower electronic states (160 atoms): 201 s on one H100.", "HISS relaxation of the perfect supercell, and band edges in the primitive cell, in our DFT code (160 atoms): 34 s on one H200.", "r²SCAN in our DFT code: both charges' relaxations, the points of both curves, and the searches for lower electronic states (160 atoms): 601 s on 32 vCPUs (AMD EPYC 9755).", "r²SCAN relaxation of the perfect supercell, and band edges in the primitive cell, in our DFT code (160 atoms): 12 s on one H200."]}